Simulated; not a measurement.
{"material": "amorphous SiO₂/largely crystalline HfO₂ with an oxide layer of 75% B and 25% Ti", "family": "dipole layers between amorphous silica and largely crystalline hafnia", "design": {"dopant": "B", "codopant": "Ti", "share": 25}, "added_cations_1e14_per_cm2": {"B": 5.44, "Ti": 1.81}, "method": "Learned potentials made this structure. NEP89 quenched the two films, and PET-MAD relaxed them, and then, with every mass set to 25 u, melted the middle of the stack at 5000 K, held it at 3200 K for 4.5 ps, cooled it to 1400 K in 9 ps and then to 100 K, and relaxed it. r²SCAN at 500 eV (PAW, Γ point, dipole correction) then relaxed it for up to 12 steps, towards 0.12 eV/Å. Atoms tagged 0 stayed where the potentials put them, and those tagged 2 moved as one body. The undoped stacks' and crystalline oxides' values were calculated beforehand in the DFT code, with the same PAW files. A threshold shift is the vacuum step of a blank, which is the same stack with a layer of HfO₂, less this stack's.", "check_against_measurements": "This method missed its check: for six elements, differences between mean shifts were 0.32 V off, where 0.25 was allowed and predicting no change gives 0.44. That supports a large change's direction, and not its size. The other quantities are unchecked. No measured shift was compared for B. Measured with Ti alone, in other stacks: about +0.25 V for 1 nm of its oxide (Maeng et al., Applied Physics Letters 96, 082905, 2010).", "limits": "There is no silicon channel, gate metal or fixed charge, and the layer was put at the interface by hand. The potentials have no explicit long-range electrostatics. PET-MAD's energies favour large dipoles more than r²SCAN's do, so it probably exaggerates differences between layers. The slab's free faces can set its gap. The melt's height is fixed by an assumed volume for each oxide, which the added thickness mostly repeats.", "note": "This is one small glass. Its step scatters from glass to glass by 0.6 to 1.2 V, depending on the layer, so only the mean of many is a prediction. A state's shares are as the DFT code divides it among the atoms, and another division would give other shares.", "zero_of_the_shifts": "The blank only adds HfO₂ to HfO₂, which should shift nothing, yet its vacuum step lies 0.26 ± 0.05 V from that of the stack with no layer, for an unknown cause. So the zero of these shifts is unsure by about that much, and those from the blank were mostly more negative than the measured ones. This layer's mean shift is negative from the blank and positive from the stack with no layer, so the calculation doesn't show which way it moves a threshold.", "threshold_shift_of_all_cells_V": {"mean": -0.088, "standard_error": 0.072, "cells": 128, "mean_from_the_stack_with_no_layer": 0.177}, "r2SCAN": {"vacuum_step_hafnia_less_silica_eV": -1.811, "slab_gap_eV": 3.442, "highest_filled_state_shares": {"Si": 0.0, "O": 0.94, "Hf": 0.05, "Ti": 0.0, "B": 0.0}, "lowest_empty_state_shares": {"Si": 0.0, "O": 0.2, "Hf": 0.06, "Ti": 0.74, "B": 0.0}, "threshold_shift_V": -0.21, "largest_force_left_eV_per_angstrom": 0.107, "dopants": {"B": {"effective_coordination_number": 3.11, "oxygen_bond_angstrom": 1.388, "share_of_its_oxygens_on_Si": 0.07, "share_of_its_oxygens_on_Hf": 0.79}, "Ti": {"effective_coordination_number": 4.45, "oxygen_bond_angstrom": 1.879, "share_of_its_oxygens_on_Si": 0.1, "share_of_its_oxygens_on_Hf": 0.9}}, "Si_O_Si_bridges": 47, "oxygens_on_one_Si": 2, "O_O_bonds": 0}, "structure_from_the_learned_potentials": {"cell_angstrom": [10.5, 10.5, 29.0], "elements": "Si O O Si O O Si O O O O O O O O O O O Si Si O Si O O O O Si Si O O Si O O Si Si O Si O Si Si O O O O Si Si O O O O O O O Si Si O O O Si Si Si O O Si O O O Si O O O Si O Hf Hf O Hf O O O Hf O O Hf O O O O O O Hf Hf Hf O O O O Hf O Hf Hf O O Hf Hf O O Hf O Hf Hf O Hf O Hf O Hf O O O O O Hf O O Hf O O O Hf O O O O O O O O O O O Hf O Hf Ti O O B O O O O O O O O B O B O Ti B O B B", "tags": "110110010111001001101111011001000100010100000111100100100011011010001010111222122112212221121211222211121221122221121111221122121121211221221112111111111111111111111", "positions_angstrom": [[3.927, 10.048, 11.561], [3.704, 6.77, 9.87], [6.627, 9.704, 5.546], [9.132, 1.88, 12.991], [8.192, 5.932, 12.073], [6.718, 4.893, 7.739], [4.509, 2.993, 8.452], [5.921, 2.839, 9.22], [7.6, 8.615, 7.837], [10.433, 1.047, 12.454], [5.456, 2.008, 15.326], [7.065, 9.92, 10.362], [5.556, 5.339, 5.402], [1.045, 4.351, 6.063], [3.938, 9.786, 9.972], [8.348, 3.036, 8.403], [1.243, 9.675, 5.676], [7.116, 4.72, 10.332], [1.358, 6.208, 11.304], [0.204, 8.68, 6.453], [5.436, 6.213, 11.836], [6.771, 0.056, 11.848], [4.131, 8.499, 11.997], [1.012, 7.562, 10.434], [4.457, 6.346, 7.522], [3.119, 2.24, 14.949], [4.038, 6.979, 11.454], [7.862, 9.688, 6.622], [9.864, 2.401, 6.366], [1.628, 4.953, 10.301], [4.021, 10.445, 8.562], [7.293, 3.114, 5.954], [2.915, 6.08, 5.429], [0.778, 3.612, 9.944], [3.371, 5.82, 8.584], [4.822, 3.277, 6.873], [7.117, 3.914, 8.983], [6.82, 9.459, 13.071], [1.555, 5.878, 6.318], [6.891, 6.11, 11.114], [3.652, 4.265, 9.002], [3.831, 10.454, 5.442], [1.917, 5.953, 7.9], [3.85, 1.557, 8.652], [6.113, 4.17, 6.401], [1.134, 0.839, 11.386], [6.918, 7.326, 10.053], [0.178, 5.727, 12.304], [5.202, 0.522, 11.855], [1.891, 1.73, 6.295], [5.171, 9.845, 7.58], [0.779, 2.892, 16.67], [8.015, 0.734, 7.111], [0.844, 2.901, 6.799], [9.392, 4.814, 11.884], [9.223, 9.119, 5.944], [2.683, 10.059, 7.726], [0.941, 3.118, 8.413], [0.238, 8.794, 9.681], [7.664, 8.648, 9.502], [2.395, 0.167, 6.24], [2.706, 6.396, 12.19], [0.118, 5.625, 16.406], [8.362, 2.306, 6.932], [0.709, 10.224, 10.284], [4.749, 7.971, 5.523], [0.517, 7.113, 6.061], [4.431, 6.442, 5.908], [9.186, 8.541, 10.011], [0.293, 8.938, 8.06], [1.336, 2.328, 10.769], [5.069, 9.499, 5.981], [10.145, 10.217, 19.821], [5.984, 0.708, 16.714], [8.381, 9.072, 19.654], [3.748, 9.039, 21.778], [4.865, 7.291, 22.067], [6.23, 0.288, 23.54], [4.246, 7.154, 19.96], [3.746, 5.545, 21.779], [4.863, 0.29, 22.065], [4.225, 0.378, 20.001], [4.727, 9.624, 14.25], [7.529, 9.034, 23.168], [3.748, 2.042, 21.777], [9.482, 3.919, 20.002], [8.998, 5.537, 21.779], [6.274, 2.034, 21.581], [8.673, 0.284, 23.59], [1.737, 3.719, 19.444], [8.111, 5.735, 19.755], [2.28, 9.038, 23.172], [0.622, 9.638, 18.178], [3.424, 3.792, 23.591], [8.477, 6.794, 16.1], [4.253, 3.784, 20.018], [8.673, 3.782, 23.589], [4.863, 3.793, 22.065], [8.678, 7.286, 23.596], [7.525, 2.033, 23.166], [2.286, 1.558, 16.585], [7.634, 0.37, 19.922], [5.774, 9.436, 17.948], [2.277, 2.04, 23.167], [4.536, 5.514, 16.05], [0.981, 3.79, 23.541], [9.0, 9.034, 21.778], [7.123, 8.048, 16.897], [7.982, 0.743, 16.684], [10.117, 7.286, 22.07], [10.113, 3.785, 22.066], [1.028, 9.029, 21.588], [7.528, 5.535, 23.168], [9.198, 1.782, 14.595], [4.224, 9.037, 19.211], [3.429, 7.292, 23.598], [2.938, 2.025, 19.685], [6.867, 4.082, 19.465], [3.831, 10.448, 16.319], [7.167, 7.323, 18.894], [6.276, 9.032, 21.584], [6.236, 7.286, 23.541], [0.148, 4.04, 18.204], [1.746, 0.911, 18.585], [6.231, 3.789, 23.539], [2.277, 5.541, 23.171], [4.496, 4.127, 14.658], [1.024, 2.034, 21.583], [1.388, 5.976, 18.321], [7.922, 2.262, 19.559], [6.276, 5.536, 21.583], [5.569, 7.14, 16.075], [1.026, 5.534, 21.585], [9.473, 7.253, 20.08], [6.279, 1.981, 18.279], [3.424, 0.292, 23.59], [8.997, 2.033, 21.775], [6.731, 9.51, 15.45], [0.986, 7.285, 23.546], [0.982, 0.29, 23.54], [0.504, 0.276, 16.465], [2.969, 5.464, 19.606], [3.94, 5.138, 17.946], [10.114, 0.284, 22.066], [9.532, 1.488, 16.343], [2.545, 0.28, 12.019], [6.036, 4.431, 16.869], [9.304, 6.002, 16.745], [9.128, 3.495, 12.768], [9.788, 4.129, 10.421], [2.484, 6.449, 16.08], [8.975, 5.363, 17.943], [9.042, 8.966, 17.803], [2.45, 8.862, 18.551], [7.814, 1.242, 12.239], [9.214, 2.48, 18.007], [1.193, 6.412, 16.988], [3.751, 2.374, 17.83], [4.382, 2.783, 14.92], [2.771, 8.679, 15.134], [5.4, 3.667, 18.306], [6.1, 9.503, 14.235], [0.986, 7.896, 16.68], [2.131, 7.789, 15.9], [3.798, 9.592, 15.264]]}, "structure_after_r2SCAN": {"cell_angstrom": [10.5, 10.5, 29.0], "elements": "Si O O Si O O Si O O O O O O O O O O O Si Si O Si O O O O Si Si O O Si O O Si Si O Si O Si Si O O O O Si Si O O O O O O O Si Si O O O Si Si Si O O Si O O O Si O O O Si O Hf Hf O Hf O O O Hf O O Hf O O O O O O Hf Hf Hf O O O O Hf O Hf Hf O O Hf Hf O O Hf O Hf Hf O Hf O Hf O Hf O O O O O Hf O O Hf O O O Hf O O O O O O O O O O O Hf O Hf Ti O O B O O O O O O O O B O B O Ti B O B B", "tags": "110110010111001001101111011001000100010100000111100100100011011010001010111222122112212221121211222211121221122221121111221122121121211221221112111111111111111111111", "positions_angstrom": [[3.982, 10.005, 11.585], [3.697, 6.757, 9.873], [6.627, 9.704, 5.546], [9.228, 1.719, 13.091], [8.156, 5.768, 12.175], [6.718, 4.893, 7.739], [4.509, 2.993, 8.452], [5.918, 2.846, 9.222], [7.6, 8.615, 7.837], [10.51, 0.965, 12.431], [5.893, 1.079, 15.235], [7.094, 9.896, 10.38], [5.556, 5.339, 5.402], [1.045, 4.351, 6.063], [4.083, 9.828, 9.991], [8.348, 3.036, 8.403], [1.243, 9.675, 5.676], [7.13, 4.719, 10.323], [1.324, 6.139, 11.316], [0.204, 8.68, 6.453], [5.436, 6.207, 11.844], [6.877, -0.147, 11.943], [4.003, 8.445, 11.983], [0.992, 7.5, 10.452], [4.457, 6.346, 7.522], [3.552, 1.271, 14.87], [4.007, 6.923, 11.46], [7.862, 9.688, 6.622], [9.864, 2.401, 6.366], [1.579, 4.912, 10.284], [4.021, 10.445, 8.562], [7.293, 3.114, 5.954], [2.915, 6.08, 5.429], [0.766, 3.549, 9.96], [3.371, 5.82, 8.584], [4.822, 3.277, 6.873], [7.117, 3.914, 8.983], [7.064, 9.079, 12.968], [1.555, 5.878, 6.318], [6.914, 6.071, 11.158], [3.652, 4.265, 9.002], [3.831, 10.454, 5.442], [1.917, 5.953, 7.9], [3.85, 1.557, 8.652], [6.113, 4.17, 6.401], [1.209, 0.792, 11.366], [6.997, 7.297, 10.109], [0.161, 5.632, 12.329], [5.308, 0.302, 12.088], [1.891, 1.73, 6.295], [5.171, 9.845, 7.58], [1.27, 2.059, 16.644], [8.015, 0.734, 7.111], [0.844, 2.901, 6.799], [9.385, 4.67, 11.98], [9.223, 9.119, 5.944], [2.683, 10.059, 7.726], [0.941, 3.118, 8.413], [0.267, 8.756, 9.681], [7.689, 8.63, 9.508], [2.395, 0.167, 6.24], [2.694, 6.284, 12.182], [0.532, 4.712, 16.347], [8.362, 2.306, 6.932], [0.807, 10.16, 10.278], [4.749, 7.971, 5.523], [0.517, 7.113, 6.061], [4.431, 6.442, 5.908], [9.213, 8.55, 10.011], [0.293, 8.938, 8.06], [1.388, 2.274, 10.741], [5.069, 9.499, 5.981], [10.54, 9.299, 19.728], [6.437, -0.19, 16.646], [8.764, 8.175, 19.557], [4.131, 8.141, 21.7], [5.249, 6.393, 21.989], [6.614, -0.61, 23.462], [4.625, 6.278, 19.871], [4.13, 4.647, 21.701], [5.246, -0.608, 21.987], [4.624, -0.532, 19.913], [5.101, 8.694, 14.264], [7.912, 8.136, 23.09], [4.131, 1.144, 21.699], [9.891, 3.016, 19.932], [9.382, 4.639, 21.701], [6.658, 1.136, 21.503], [9.056, -0.614, 23.512], [2.162, 2.832, 19.4], [8.505, 4.839, 19.661], [2.664, 8.14, 23.094], [1.0, 8.777, 18.066], [3.807, 2.894, 23.513], [8.885, 5.858, 16.005], [4.672, 2.887, 19.947], [9.056, 2.884, 23.511], [5.246, 2.895, 21.987], [9.061, 6.388, 23.518], [7.909, 1.135, 23.088], [2.698, 0.67, 16.518], [8.046, -0.518, 19.867], [6.268, 8.542, 17.888], [2.661, 1.142, 23.089], [4.945, 4.612, 15.991], [1.365, 2.892, 23.463], [9.383, 8.136, 21.7], [7.555, 7.153, 16.772], [8.441, -0.139, 16.528], [10.5, 6.388, 21.992], [10.496, 2.887, 21.988], [1.412, 8.131, 21.51], [7.911, 4.637, 23.09], [9.446, 1.51, 14.678], [4.635, 8.149, 19.088], [3.813, 6.394, 23.52], [3.342, 1.124, 19.608], [7.276, 3.173, 19.4], [4.297, 9.542, 16.354], [7.579, 6.403, 18.78], [6.66, 8.134, 21.506], [6.619, 6.388, 23.463], [0.58, 3.155, 18.151], [2.133, 0.026, 18.52], [6.615, 2.891, 23.461], [2.661, 4.643, 23.093], [4.886, 3.2, 14.621], [1.408, 1.136, 21.505], [1.794, 5.09, 18.27], [8.341, 1.366, 19.493], [6.659, 4.638, 21.505], [5.964, 6.25, 16.016], [1.409, 4.636, 21.507], [9.854, 6.363, 20.002], [6.727, 1.08, 18.19], [3.807, -0.606, 23.512], [9.38, 1.135, 21.697], [7.174, 8.627, 15.322], [1.37, 6.387, 23.468], [1.365, -0.608, 23.462], [0.894, -0.539, 16.357], [3.38, 4.568, 19.534], [4.35, 4.232, 17.874], [10.497, -0.614, 21.988], [9.927, 0.721, 16.25], [2.628, 0.292, 12.006], [6.444, 3.536, 16.803], [9.709, 5.074, 16.666], [9.163, 3.345, 12.892], [9.773, 3.979, 10.515], [2.884, 5.579, 16.043], [9.374, 4.438, 17.864], [9.423, 8.093, 17.7], [2.858, 8.008, 18.434], [7.891, 1.032, 12.424], [9.65, 1.578, 17.942], [1.588, 5.516, 16.93], [4.161, 1.485, 17.769], [4.804, 1.845, 14.846], [3.122, 7.85, 15.168], [5.808, 2.76, 18.236], [6.46, 8.784, 14.161], [1.344, 6.991, 16.64], [2.506, 6.915, 15.885], [4.208, 8.693, 15.291]]}, "run_times": ["melt and quench of 2 cells with the learned potential PET-MAD, 64 runs (165 atoms): 2,406 to 5,073 s each on 4 vCPUs (AMD EPYC, Intel Xeon).", "r²SCAN relaxation, 128 runs (165 atoms): 118 to 1,093 s each on 16 vCPUs (AMD EPYC, Intel Xeon).", "HSE06 single point, 4 runs (165 atoms): 463 to 652 s each on 16 vCPUs (AMD EPYC, Intel Xeon)."]}